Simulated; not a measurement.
{"formula": "BaZnIn3", "space_group": "I4mm", "property": "plasma frequency and Fermi velocity", "method": {"name": "r²SCAN", "program": "The DFT code and BoltzTraP2 26.3.1", "known_error": "In our tests on 28 metals, its plasma frequencies missed the measured ones by 13% in the median and were mostly too high, most of all in the magnets Fe and FeSn, at 1.7 and 2.6 times the measured."}, "notes": ["BoltzTraP2 interpolated the bands from 918 irreducible k-points. The sums over the Fermi surface are at 300 K, without spin–orbit coupling. The plasma frequency is Drude's, unscreened. All electrons are taken to have one mean free path λ, which isn't calculated. Correlations that make electrons heavier are left out."], "caution": "The crystal's structure or ground state is in some doubt; see the notes after the results.", "values": {"plasma_frequency_eV": 4.94, "rms_fermi_velocity_1e5_m_per_s": 8.5, "resistivity_times_mean_free_path_1e-16_ohm_m2": 17.9, "lowest_plasma_frequency_eV": 3.97, "highest_plasma_frequency_eV": 5.35, "resistivity_times_mean_free_path_along_best_axis_1e-16_ohm_m2": 15.7, "resistivity_times_mean_free_path_along_worst_axis_1e-16_ohm_m2": 24.7}, "structure": {"cell": {"a": 4.781, "c": 11.999}, "sites": [["Ba", "2a", 0, 0, 0], ["Zn", "2a", 0, 0, 0.3855], ["In", "2a", 0, 0, 0.6099], ["In", "4b", 0, 0.5, 0.2611]], "relaxed_in": "r²SCAN", "starting_structure": "a calculated one from the Materials Project"}, "ground_state": {"method": "r²SCAN", "program": "dft", "energy_above_hull_meV_per_atom": 0, "magnetic_order": "none"}, "notes_on_the_results": {"notes": ["The plasma frequency is 5.35 eV in the ab plane and 3.97 along c, with a root mean square of 4.94. On their own k-mesh, these sums have 0.35 states per eV and atom at the Fermi level.", "The resistivity times λ is 15.7 × 10⁻¹⁶ Ω m² in the ab plane and 24.7 along c, with a harmonic mean of 17.9.", "The remaining notes are on the crystal's structure and ground state.", "Learned potentials relaxed some other structures of this formula and put them higher, and DFT didn't calculate them, so one may still be lower."]}, "run_times": {"this_property": ["r²SCAN single point with band energies, 2 runs (5 atoms, 400 k-points): 17 s (bands at 60 k-points) and 24 s (bands at 153 k-points) on 4 vCPUs (AMD EPYC).", "r²SCAN single point with band energies, 5 runs (5 atoms, 400 k-points): from 10 s (bands at 338 k-points) to 26 s (bands at 918 k-points) on 16 vCPUs (AMD EPYC), summing to 85 s.", "BoltzTraP2, band interpolation and Boltzmann transport, 4 runs (5 atoms, 3 bands): from 8 s (60 irreducible k-points) to 12 s (918 irreducible k-points) on 4 vCPUs (AMD EPYC), summing to 39 s.", "Together these used 28 vCPU-minutes."]}}